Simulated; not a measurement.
{"formula": "CeS", "space_group": "Fm-3m", "property": "relaxed structure and ground state", "method": {"name": "rVV10", "program": "VASP 6.6.1", "in_general": "The crystal is relaxed with density functional theory in VASP, a plane-wave PAW code, using rVV10, a nonlocal van der Waals functional, with spin. DFT starts from a learned potential's guess (PET-MAD or PET-OMat) where that lies near the starting structure, and from the starting structure too where the guess goes far. A few collinear magnetic orders are tried wherever a moment survives, and the relaxation keeps the starting symmetry unless such an order lowers it. All this is at 0 K, for perfectly ordered crystals, without zero-point energy, spin–orbit coupling or a Hubbard U. VASP gives the energies, forces and stresses, and our own optimiser moves the atoms and the cell, with the stress corrected for the finite cutoff.", "caveats": ["A partly filled f shell can have several states, which VASP didn't search, so this one may not be the lowest. We haven't tested this functional against measurements on such crystals.", "The ground state's runs didn't search the filling of the open d or f shell, so a state of lower energy, perhaps with a gap, may have been missed."]}, "notes": ["Ce's 4f electrons are in the valence. Functionals often place such levels poorly, and we haven't tested rVV10 on them.", "A partly filled f shell can have several states, which VASP didn't search, so this one may not be the lowest. We haven't tested this functional against measurements on such crystals."], "caution": "Some of these results are doubtful; see the notes after them.", "values": {"volume_Å3_per_atom": 24.0, "density_g_per_cm3": 5.96, "formation_energy_eV_per_atom": -2.118, "band_gap_eV": 0.0, "magnetic_order": "antiferromagnetic", "net_spin_moment_μB_per_formula_unit": 0.0, "largest_atomic_spin_moment_μB": 0.68}, "structure": {"cell": {"a": 5.769}, "sites": [["Ce", "4a", 0, 0, 0], ["S", "4b", 0.5, 0.5, 0.5]], "relaxed_in": "rVV10", "starting_structure": "a measured one from the Crystallography Open Database", "before_relaxation": {"space_group": "Fm-3m", "cell": {"a": 5.778}, "sites": [["Ce", "4a", 0, 0, 0], ["S", "4b", 0.5, 0.5, 0.5]]}}, "measured": ["Measured at an unlisted temperature: a = 5.778 Å (Wyckoff, Crystal Structures, volume 1, 1963; COD 9008614). The relaxed volume is 0.5% smaller."], "notes_on_the_results": {"notes": ["Relaxed CeS: space group Fm-3m, 2 atoms in the primitive cell, 24.00 Å³ per atom, 5.96 g/cm³", "Neighbours: Ce has 6 S at 2.88 Å [CeS₆ octahedron]. S has 6 Ce at 2.88 Å.", "Formation energy: −2.118 eV per atom, from fcc Ce (space group Fm-3m) and orthorhombic S₈ (space group Fddd).", "Magnetism: antiferromagnetic, with no net moment. Spins are opposed in half of the Ce–Ce pairs at 4.08 Å and in all at 5.77 Å. The spins form alternating (111) layers, 3.3 Å apart. The pairs that S bridges at over 140° are Ce–S–Ce at 5.77 Å (180°), all opposed. The moments within atomic spheres, whose radii are about 0.4 of each atom's shortest bond and so grow with it, are Ce ±0.68 μB.", "This is the lowest state found from 17 collinear starts. On one structure close to the final one, rougher runs with fewer k-points give the states these energies in meV per Ce, by the share of Ce–Ce pairs that are opposed: this order (none at 4.07 Å, all at 4.09 Å and all at 5.77 Å), −14.8; 2/3 at 4.07 Å, 1/3 at 4.09 Å and all at 5.77 Å, −13.3; 2/3 at 4.07 Å, 2/3 at 4.09 Å and none at 5.77 Å, −11.3; parallel (0.2 μB on Ce), 0. With each relaxed and with the full k-points, this state lies 11.4 meV per Ce below the state without moments.", "The starting symmetry leaves electrons in a partly filled degenerate level, so strains that split it were tried too, and led to this state.", "Spin–orbit coupling, which is left out here, splits an f shell's levels by itself, so the real crystal may have no such gain and no such distortion.", "That distortion strains the crystal by up to 0.7%, which is averaged out in the structure above.", "Band gap (rVV10): none, so it is a metal. The density of states at the Fermi level, averaged over about 0.1 eV, is 1.91 per eV per atom."]}, "run_times": {"this_calculation": ["VASP, rVV10 single point, 23 runs (light settings): from 12 s (2 atoms, 1,024 k-points) to 3.0 min (4 atoms, 450 k-points, spin-polarised) on 16 vCPUs, summing to 23 min.", "The learned potential PET-OMat, finite-difference Hessian to precondition DFT's relaxation, 18 runs: from 8 s to 11 s (both of those: 2 atoms) on 4 vCPUs, summing to 2.9 min.", "VASP, rVV10 relaxation, 19 runs: from 40 s (2 atoms, 13×13×13 k-mesh, 3 steps) to 43 min (4 atoms, 1,274 k-points, spin-polarised, 3 steps) on 16 vCPUs, summing to 2.0 h.", "VASP, rVV10 single point with band energies (4 atoms, 1,183 k-points, bands at 356 k-points, spin-polarised): 6.7 min on 16 vCPUs (AMD EPYC).", "Together these used 40 vCPU-hours."]}}